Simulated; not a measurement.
{"formula": "Al4SiC4", "space_group": "P6_3mc", "property": "vacancy", "of": {"defect": "Al vacancy", "site": ["Al", "2b", "1/3", "2/3", 0.3035], "charge": 0}, "method": {"name": "r²SCAN supercell, relaxed in a fixed cell", "program": "dft", "known_error": "In 25 pure metals the vacancy's energy was 0.3 eV from the measured one on average and up to 1.1 eV off, and five vacancies other than O's in compounds with a gap were 0.2 to 1.1 eV too low; no alloy or metallic compound was checked, and of magnetic compounds only two oxides, whose O vacancies were 0.3 and 0.9 eV too high."}, "notes": ["It is in a supercell of 126 atoms that repeats every 8.7 Å.", "In the compound the chemical potential of Al is at most its element's, and wherever it is lower, the vacancy costs less by as much.", "This functional tends to spread holes that may really be localised, with a distortion and a deep level, and no starting structure was made to localise one.", "Only the neutral defect was calculated, though in a crystal with a gap a charged one may cost less.", "An element's sites are numbered in the order in which the structure lists them.", "The remaining notes are on the crystal's structure and ground state.", "The gap in r²SCAN is typically 20 to 30% too narrow, by our tests."], "caution": "The crystal's structure or ground state is in some doubt; see the notes after the results.", "structure": {"cell": {"a": 3.276, "c": 21.689}, "sites": [["Al", "2a", 0, 0, 0], ["Al", "2b", "1/3", "2/3", 0.0849], ["Al", "2b", "1/3", "2/3", 0.3035], ["Al", "2b", "1/3", "2/3", 0.8956], ["Si", "2a", 0, 0, 0.1858], ["C", "2a", 0, 0, 0.1], ["C", "2a", 0, 0, 0.3488], ["C", "2b", "1/3", "2/3", 0.2132], ["C", "2b", "1/3", "2/3", 0.9836]], "relaxed_in": "r²SCAN", "starting_structure": "a measured one from the Crystallography Open Database"}, "values": {"formation_energy_with_its_atom_put_in_its_element_eV": 3.93, "the_same_with_no_atom_moved_eV": 5.87, "element_as": "fcc Al (space group Fm-3m)", "change_of_net_moment_muB": 1.2}, "ground_state": {"method": "r²SCAN", "program": "dft", "energy_above_hull_meV_per_atom": 51, "magnetic_order": "none"}, "notes_on_the_results": {"notes": ["Of the sites that DFT relaxed, the cheapest is Al3.", "Relaxing moves the nearest atoms: 4 C by 0.18 Å outwards on average.", "The crystal's gap in r²SCAN is 1.47 eV, and the vacancy leaves 1.0 empty states in it, about 1.1 eV above the valence band, and 2.0 holes in the valence band or near it. Electrons or holes crowd the band of so small a cell, and an estimate of that, 0.24 eV, has been taken off the energy. Even so, the vacancy's energy can lie 0.5 eV from a lone one's.", "A learned potential (PET-OMat) gave DFT its first guesses, and found no other low minimum by pushing the atoms around this vacancy. Also relaxed: Al4, 0.41 eV higher (its largest move is Al's 0.17 Å). Further sites were relaxed only with that potential, which puts Al2 and Al1 higher, though it can misrank them.", "The remaining notes are on the crystal's structure and ground state.", "Learned potentials relaxed some other structures of this formula and put them higher, and DFT didn't calculate them, so one may still be lower."]}, "run_times": {"this_property": ["The learned potential PET-OMat, relaxations of a supercell with a vacancy (125 atoms, 4 defect positions): 83 s on 16 vCPUs (AMD EPYC).", "r²SCAN relaxation in a fixed cell, 5 runs (9 k-points): from 43 s (125 atoms, 5 steps) to 90 s (125 atoms, spin-polarised, 6 steps) on 16 vCPUs (AMD EPYC), summing to 5.2 min.", "r²SCAN single point, 7 runs (125 atoms, spin-polarised): from 48 s (9 k-points) to 69 s (12 k-points) on 16 vCPUs (AMD EPYC), summing to 7.0 min.", "r²SCAN single point, 2 runs (18 atoms): 14 s (63 k-points) and 18 s (84 k-points) on 4 vCPUs (AMD EPYC).", "Together these used 3.7 vCPU-hours.", "Its runs, timed or not, include those on the perfect crystal, but not any shared ones behind its element's energy."]}}